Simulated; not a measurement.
{"film": "amorphous In–Zn oxide (In:Zn = 1:5)", "defect": "one added H", "method": "Plane-wave PAW DFT in VASP 6.6.1, with the potentials In_d, Ga_d_GW, Zn, O and H, at 450 eV, in a periodic amorphous cell of about 72 metal atoms, made self-consistent at the one k-point (¼, ¼, ¼). Each run begins with a rough one in PBEsol, which in a charged cell gives a BRMIX warning, as it starts from neutral atoms. Every run is a single point at a structure that r²SCAN relaxed in our DFT code, in a cell that a learned potential had quenched. A defect's structure is a minimum from a search about one site. It needn't be the lowest there, nor its charge the stable one. The cell has one defect for about 100 O, and a uniform background cancels any charge. Its O are matched to the perfect film's by the least movement, which also names any vacant site, and a distance from the defect is from the nearest of that site and its H. r²SCAN and LAK are meta-GGAs, and HSE06 is a screened hybrid. A quadrupole coupling, as NMR sees it, is C_Q = eQV_zz/h, where V_zz is the largest principal value in size of the electric field gradient at the nucleus, with the atoms at rest and no spin. η is that tensor's asymmetry, from 0 to 1, and near 1 the sign of C_Q means little. Q is 2.85783 for ²H, −25.58 for ¹⁷O, 772 for ¹¹⁵In, 107 for ⁷¹Ga and 122 for ⁶⁷Zn, in mb (Pyykkö, Mol. Phys. 116, 1328, 2018), the last good to 8%. The cores are frozen, so their polarisation is left out. The atoms described are any H, any hydroxyl's O, the nearest metal to any H on metal and, where electrons are trapped, the nearby metal or pair of metals whose spheres gain most s electrons in r²SCAN. Beside an H, those must also match the metals that hold the electrons in our DFT code. If that leaves no O or no metal, the most changed one is added, which is that within 4 Å whose 1s level the defect moves most, up or down. In, Ga and Zn count as bonded to O within 2.65, 2.35 and 2.5 Å, and to H within 2.45, 2.2 and 2.25, and H to O within 1.3.", "film's_making": "The film is modelled by 6 cubic, periodic and stoichiometric cells of 150 atoms, with no surface and no hydrogen of their own. A learned potential cooled each from a melt, at 30 K/ps from 1,900 to 700 K, at no pressure. Most compositions were cooled more slowly, but those like this one then tend to crystallise. 2 more of this film's cells were dropped for beginning to crystallise. r²SCAN relaxed the cells to zero pressure, though a cube keeps a shear stress of about 1 GPa, and aged them: it put a vacancy (neutral, and +2) or a proton at each O, or a hydride beside each metal atom, relaxed, undid that and relaxed again, and kept any form that was over 0.04 eV lower with no O–O or metal–metal bond. A wider search can still find lower ones. A sputtered or ALD film isn't made so, and its structure may differ.", "known_errors": "Against PySCF's r²SCAN with all electrons in 11 small molecules, the gradients at In, Ga and Zn were on average 10 to 12% too small with the usual potentials, and 2 to 4% with semicore ones, which free the next s and p shells. With either they were about 4% too small at O, and 3% too large at H. In four cells of amorphous InGaZnO₄, semicore potentials raised In's by 10%, Ga's by 9% and Zn's by 4%. No value here is corrected for that. In five defects' cells with the usual potentials, a cutoff of 600 eV or four k-points moved an element's in r²SCAN by under 1% on average. No larger cell was tried, and no second code has repeated a film.", "lab_check": "Against seven measured couplings of Zn, Ga and O in crystalline oxides and hydroxides, r²SCAN's median miss was 20%, which misses our bar of 15%, LAK's 20% and HSE06's 18%. r²SCAN's were 20 to 26% too small at three Ga, 43% at the one Zn, and up to 17% too large at three O. With semicore potentials, which we tried afterwards, its median miss was 18%. We found none at In or H, or in a film.", "series": "Quadrupole couplings: added H atoms in amorphous In–Zn oxide (In:Zn = 1:5)", "cell": {"name": "cell 3, site 88", "atoms_with_no_defect": "In12 Zn60 O78", "side_Å": 12.24, "film's_density_g/cm³": 5.92}, "charge": "−1", "hydrogen_is": "H on metal", "atoms_within_4_Å_of_the_defect_or_described_below,_by_their_numbers_in_this_cell,_xyz_in_Å": "H 150: 0.00 0.00 0.00; Zn 38: 1.37 -0.58 -0.53; Zn 63: 0.21 1.80 0.06; Zn 55: -2.09 -0.12 -0.52; O 88: -1.23 1.62 -1.27; O 136: 0.64 1.41 2.18; O 76: 2.44 -0.75 1.16; O 127: -1.74 -1.81 -1.30; O 126: -2.48 -0.87 1.37; O 120: 1.45 -2.50 -0.98; O 100: 2.16 2.26 -0.39; Zn 14: 1.57 -0.24 2.84; Zn 59: -1.34 -2.38 1.88; O 124: 2.61 -0.25 -2.04; Zn 24: -0.35 -3.15 -1.25; O 130: 0.42 -3.09 1.67; Zn 43: -1.27 -1.29 -3.20; Zn 26: -3.14 1.06 1.69; Zn 13: -0.75 1.84 -3.16; O 140: 0.33 3.78 0.76; In 9: 2.41 -2.89 0.92; In 11: 2.22 2.82 1.63; O 113: -3.85 0.88 -0.49", "about_this_form": ["This form came from a search for H on metal, which usually isn't the lowest at this charge: in r²SCAN a hydroxyl beside a metal–metal bond is often lower.", "The film doesn't go back once this defect is undone, so its changes include a lasting rearrangement."], "nuclei": [{"nucleus": "²H of atom 150", "is": "an H on metal", "neighbours_(and_how_many_O_each_metal_has)": "Zn at 1.58 Å (3 O), Zn at 1.81 Å (4 O), Zn at 2.16 Å (4 O); nearest O at 2.40 and 2.67 Å", "C_Q_MHz": {"r²SCAN": 0.058, "LAK": 0.06, "HSE06": 0.059}, "η": {"r²SCAN": 0.57, "LAK": 0.58, "HSE06": 0.61}}, {"nucleus": "¹⁷O of atom 127", "is": "the most changed O within 4 Å", "neighbours_(and_how_many_O_each_metal_has)": "Zn at 1.90 Å (4 O), Zn at 1.93 Å (4 O), Zn at 2.02 Å (4 O), Zn at 2.15 Å (5 O)", "from_the_defect_Å": 2.83, "in_the_perfect_film": "Zn at 1.88 Å (4 O), Zn at 1.94 Å (4 O), Zn at 2.02 Å (4 O), Zn at 2.03 Å (5 O)", "moved_from_there_Å": 1.15, "in_the_perfect_film_in_r²SCAN": {"C_Q_MHz": -1.81, "η": 0.98}, "C_Q_MHz": {"r²SCAN": -2.52, "LAK": -2.46, "HSE06": -2.58}, "η": {"r²SCAN": 0.68, "LAK": 0.69, "HSE06": 0.68}}, {"nucleus": "⁶⁷Zn of atom 38", "is": "the nearest metal to an H on metal", "neighbours": "O at 1.97, 1.98 and 2.01 Å; H at 1.58 Å; nearest metal Zn at 2.72 Å", "from_the_defect_Å": 1.58, "in_the_perfect_film": "O at 1.94, 1.97, 2.00 and 2.06 Å; nearest metal In at 2.92 Å", "moved_from_there_Å": 0.43, "in_the_perfect_film_in_r²SCAN": {"C_Q_MHz": 19.4, "η": 0.85}, "C_Q_MHz": {"r²SCAN": -19.2, "LAK": -19.7, "HSE06": -20.5}, "η": {"r²SCAN": 0.34, "LAK": 0.34, "HSE06": 0.33}}], "other_atoms_within_4_Å": {"columns": "the atom (and its neighbours), its distance from the defect in Å, C_Q in MHz in the perfect film in r²SCAN, the same here in r²SCAN, LAK and HSE06, and η here in r²SCAN", "rows": ["Zn 63 (4 O and 1 H, was 4 O) 1.81 -25.7 19.0 19.5 19.7 0.87", "Zn 55 (4 O and 1 H, was 4 O) 2.16 39.1 23.5 23.9 23.7 0.83", "O 88 (InZn3) 2.40 2.93 2.39 2.34 2.33 0.70", "O 136 (InZn3) 2.67 2.63 -2.97 -2.90 -3.10 0.82", "O 76 (InZn3) 2.81 1.66 -1.70 -1.66 -1.69 0.62", "O 126 (Zn4) 2.96 -3.23 -3.72 -3.58 -3.84 0.76", "O 120 (InZn3, was InZn4) 3.05 -2.11 1.65 1.57 -1.62 0.95", "O 100 (InZn3) 3.15 -2.19 -2.15 -1.99 -2.28 0.89", "Zn 14 (4 O) 3.25 -17.2 -15.2 -15.5 -15.8 0.66", "Zn 59 (4 O) 3.31 -25.7 -26.5 -26.8 -27.9 0.62", "O 124 (Zn5, was Zn4) 3.32 2.25 2.82 2.66 2.93 0.73", "Zn 24 (4 O, was 5 O) 3.40 18.6 -18.2 -18.6 -18.8 0.64", "O 130 (In2Zn2) 3.54 -2.68 -2.58 -2.50 -2.62 0.53", "Zn 43 (4 O) 3.68 12.3 24.3 24.8 24.5 0.31", "Zn 26 (5 O) 3.72 9.7 9.9 10.1 10.1 0.50", "Zn 13 (4 O) 3.73 -17.3 -18.0 -18.4 -18.8 0.97", "O 140 (InZn3) 3.87 -2.15 -1.92 -1.80 -2.06 0.62", "In 9 (6 O) 3.87 98 106 104 113 0.66", "In 11 (5 O) 3.94 350 331 327 349 0.65", "O 113 (InZn3) 3.98 -2.26 -1.98 -1.88 -2.01 0.67"]}, "run_times": ["r²SCAN ground state, with core levels and field gradients, in VASP, 2 runs (150 to 151 atoms): 383 to 430 s each on 16 vCPUs (AMD EPYC).", "LAK ground state, with core levels and field gradients, in VASP (151 atoms): 478 s on 16 vCPUs (Intel Xeon).", "HSE06 ground state, with core levels and field gradients, in VASP (151 atoms): 2,897 s on 16 vCPUs (Intel Xeon)."]}